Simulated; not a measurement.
{"formula": "C16H12Mn3N2O16", "space_group": "P-1", "property": "effective masses", "method": {"name": "r²SCAN+rVV10 without spin–orbit coupling or phonons, as the bare bands' conductivity masses, averaged over each edge's carriers at 300 K", "program": "The DFT code and BoltzTraP2 26.3.1", "known_error": "We have no test on magnets or on bands as narrow as its electrons' and holes', whose masses depend strongly on the functional, and whose real carriers often hop as small polarons."}, "notes": ["A carrier's mass is the harmonic mean over directions.", "The distance to the next band is the least at one k-point, among the states within 0.1 eV of the edge.", "The moments are held in their order, which a real crystal may have lost at 300 K. Another order, even of nearly the same energy, can halve or double a heavy mass.", "Values are capped at 50 mₑ. A heavier mass is only rough, and the interpolation's noise can make it far too light.", "The remaining notes are on the crystal's structure and ground state.", "Without a U, the gap in r²SCAN+rVV10 of a compound with moments on an open d shell can be several times too narrow.", "r²SCAN+rVV10 can choose the wrong magnetic order, or give one to a crystal that really has none."], "caution": "Some of these results are doubtful; see the notes after them.", "values": {"electron_mass_mₑ": 4.5, "electron_masses_by_direction_mₑ": {"along a": 1.6, "at 18° from c": 29, "at 17° from the normal to the ac plane": "over 50"}, "electron_density_of_states_mass_mₑ": 5.8, "effective_density_of_conduction_states_at_300_K_per_cm3": 3.5e+20, "distance_to_the_next_conduction_band_of_its_spin_eV": 0.11, "hole_mass_mₑ": 50, "hole_masses_by_direction_mₑ": {"at 3° from c": 19, "at 14° from the normal to the ac plane": "over 50", "normal to the bc plane": "over 50"}, "hole_density_of_states_mass_mₑ": 12, "effective_density_of_valence_states_at_300_K_per_cm3": 1.1e+21, "distance_to_the_next_valence_band_of_its_spin_eV": 0.22}, "structure": {"cell": {"a": 6.324, "b": 8.391, "c": 9.785, "alpha": 109.7, "beta": 96.44, "gamma": 100.55}, "sites": [["N", "2i", 0.3136, 0.146, 0.5526], ["H", "2i", 0.0442, 0.3437, 0.1224], ["H", "2i", 0.1297, 0.7949, 0.6374], ["H", "2i", 0.2084, 0.7244, 0.9277], ["H", "2i", 0.2066, 0.8295, 0.216], ["H", "2i", 0.4476, 0.2462, 0.1197], ["H", "2i", 0.5147, 0.6419, 0.9782], ["Mn", "1a", 0, 0, 0], ["Mn", "2i", 0.4299, 0.4393, 0.6733], ["C", "2i", 0.0839, 0.5947, 0.3442], ["C", "2i", 0.1613, 0.788, 0.4181], ["C", "2i", 0.1753, 0.8692, 0.5691], ["C", "2i", 0.2189, 0.8885, 0.3346], ["C", "2i", 0.255, 0.0484, 0.6316], ["C", "2i", 0.2819, 0.1459, 0.7943], ["C", "2i", 0.2907, 0.0677, 0.4066], ["C", "2i", 0.3492, 0.1851, 0.3238], ["O", "2i", 0.0692, 0.7494, 0.9546], ["O", "2i", 0.0997, 0.4776, 0.6425], ["O", "2i", 0.2123, 0.5183, 0.2701], ["O", "2i", 0.2264, 0.0593, 0.872], ["O", "2i", 0.2882, 0.121, 0.1852], ["O", "2i", 0.3625, 0.3079, 0.8398], ["O", "2i", 0.4581, 0.3377, 0.3994], ["O", "2i", 0.4493, 0.654, 0.887]], "relaxed_in": "r²SCAN+rVV10", "starting_structure": "a measured one from the Crystallography Open Database"}, "ground_state": {"method": "r²SCAN+rVV10", "program": "dft", "energy_above_hull_meV_per_atom": 145, "magnetic_order": "antiferromagnetic"}, "notes_on_the_results": {"notes": ["Electrons: 1.62 mₑ along a, 29.3 at 18° from c and 62 at 17° from the normal to the ac plane, with a harmonic mean of 4.49. Their density-of-states mass, with all bands and valleys, is 5.83 mₑ. At the edge's own wavevector, the next band of its spin lies 0.34 eV higher. Among the states within 0.1 eV of the edge, that vertical distance falls to about 0.11 eV.", "Holes: 19.0 mₑ at 3° from c, 130 at 14° from the normal to the ac plane and 15000 normal to the bc plane, with a harmonic mean of 49.8. Their density-of-states mass, with all bands and valleys, is 12.3 mₑ. At the edge's own wavevector, the next band of its spin lies 0.26 eV lower. Among the states within 0.1 eV of the edge, that vertical distance falls to about 0.22 eV.", "The gap of these bands, 1.08 eV, is well under HSE06's, 2.65, so their edges may be other states than the real ones, or have other shapes.", "The magnetic cell is twice as large as the crystal's primitive cell. That folds the bands, so the next band can be the same one, brought from another wavevector."]}, "run_times": {"this_property": ["r²SCAN+rVV10 single point with band energies, 8 runs (98 atoms, 48 k-points, spin-polarised): from 1.7 min (bands at 31 k-points) to 7.0 min (bands at 263 k-points) on 16 vCPUs (AMD EPYC), summing to 37 min.", "BoltzTraP2, band interpolation and Boltzmann transport (98 atoms, 14 bands, 733 irreducible k-points): 19 s on 4 vCPUs (AMD EPYC).", "Together these used 9.9 vCPU-hours."]}}